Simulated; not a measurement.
{"formula": "LaPdSb2", "space_group": "P4/nmm", "property": "Bader charges", "method": {"name": "r²SCAN+rVV10, with Bader's analysis of the density", "program": "our DFT code", "known_error": "In our tests on over 100 crystals, our DFT code's and VASP's mean charges of an element differed by 0.01 e in the median, and by about 0.3 e at most, in perchlorates, where our DFT code's match a calculation with all the electrons."}, "notes": ["Sites are numbered by element in the order of the structure's list, and are given only where an element's atoms differ by 0.05 e or more.", "A Bader charge is not an oxidation state: in a salt it's usually smaller, and in an alloy it also counts how the atoms share the space.", "Our own script averages the atoms' charges, and gives any maximum of the density on a bond between two like atoms of a non-metal or metalloid to those atoms.", "Electrons between the atoms, as in an electride, count as an atom's unless the density has a maximum there.", "The values leave out spin–orbit coupling."], "structure": {"origin_choice": 2, "cell": {"a": 4.502, "c": 10.105}, "sites": [["La", "2c", 0.25, 0.25, 0.2492], ["Pd", "2a", 0.75, 0.25, 0], ["Sb", "2b", 0.75, 0.25, 0.5], ["Sb", "2c", 0.25, 0.25, 0.8557]], "relaxed_in": "r²SCAN+rVV10", "starting_structure": "a calculated one from the Materials Project"}, "values": {"mean_charges_e": {"La": 1.53, "Pd": -0.59, "Sb": -0.47}, "charges_of_unlike_sites_e": {"Sb1": -0.6, "Sb2": -0.34}, "mean_basin_volumes_Å3": {"La": 22.5, "Pd": 19.5, "Sb": 30.2}}, "ground_state": {"method": "r²SCAN+rVV10", "program": "our DFT code", "energy_above_hull_meV_per_atom": 10, "magnetic_order": "none"}, "run_times": {"this_property": ["Our DFT code, r²SCAN+rVV10 single point with Bader charges (8 atoms, 432 k-points): 26 s on 4 vCPUs (AMD EPYC)."]}}